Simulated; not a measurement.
{"title": "an adsorbed RuO taking O from the terrace, and leaving as RuO₂, on Ru(0001) with 4 O on the cell's terrace", "sort": "a metal adatom's uptake of a ligand, and its desorption", "process": "chemical etching, by neutral molecules or atoms in a vacuum, with no ions, light or solvent", "equation": "*RuO + *O → RuO₂(g)", "notation": "A star marks an atom or group that is bound to the metal, and (g) one molecule in the gas. The adatom is written with every ligand that touches it, whether or not that also touches the terrace.", "surface": "Ru(0001), with one Ru adatom as *RuO, and 4 further O on the terrace in each cell (4.0 per nm²). A learned potential relaxed 240 arrangements, and DFT 3 of the lowest that have just those ligands on the adatom, a further O near it and a whole terrace. The lowest that kept those ligands and the terrace in DFT began the search for paths. But the energies count from a form that r²SCAN+rVV10 puts about 0.27 eV lower. It came from a later check, which compared the minima that DFT had already met with any new ones that a learned potential proposed and DFT relaxed, with the further O at any distance. Another may be lower still.", "series": [{"series": "A metal's adatom takes a ligand from the terrace and desorbs (the element that it takes: O; the atoms of that element that it already has: 1; its other ligands, which are O atoms: 0; the atoms of that element on the cell's terrace: 4)", "what_changes": "the metal and its face", "here": "Ru on Ru(0001)"}, {"series": "A metal's adatom takes a ligand from the terrace and desorbs (the metal and its face: Ru on Ru(0001); the atoms of that element that it already has: 1; its other ligands, which are O atoms: 0; the atoms of that element on the cell's terrace: 4)", "what_changes": "the element that it takes", "here": "O"}, {"series": "A metal's adatom takes a ligand from the terrace and desorbs (the metal and its face: Ru on Ru(0001); the element that it takes: O; its other ligands, which are O atoms: 0; the atoms of that element on the cell's terrace: 4)", "what_changes": "the atoms of that element that it already has", "here": 1}, {"series": "A metal's adatom takes a ligand from the terrace and desorbs (the metal and its face: Ru on Ru(0001); the element that it takes: O; the atoms of that element that it already has: 1; its other ligands, which are O atoms: 0)", "what_changes": "the atoms of that element on the cell's terrace", "here": 4}], "method": {"slab": "The slab was cut from the bulk crystal, with 4 atomic layers. The lowest 2 are held at the bulk's places. For this record DFT relaxed all but the 32 held atoms of the slab's 70 (Ru₆₅O₅), in a periodic cell of 10.79 by 10.79 Å at 120° (1.01 nm²) that is 22.5 Å high.", "dft": "Plane-wave PAW DFT, with a cutoff of 540 eV (around which the plane waves fade out), a 3×3 mesh of k-points shifted from Γ by 0.5 and 0.5 of a step, Gaussian smearing of 0.2 eV and a dipole correction. Each gas is one molecule in a box, at the same cutoff. Structures were converged on r²SCAN+rVV10's own forces, to 0.03 eV/Å unless a doubt says otherwise, by our optimiser, in which a learned potential only chooses the next point. Each energy is then a single point with a search for lower electronic states, magnetic ones included. The values in rev-vdW-DF2 and RPBE are such single points on r²SCAN+rVV10's structures, and not those methods' own minima or saddles. RPBE has no dispersion term, so can put a state that dispersion binds, as it does a large adsorbed molecule, far too high.", "search": "Paths were searched with the potential PET-MAD (PET-MAD-S 1.6, learned from r²SCAN without spin), with D3(BJ) added. From 2 choices of reacting atoms it relaxed 378 poses with the bonds half made, tried to climb from 4 of them to saddles, and drove the bonds from 40 other starts, and found 40 paths, repeats included. The choices were of these sorts: with O pulled along the terrace; with O pulled off the terrace. 3 of the lowest paths were then tried in DFT. Each saddle has a negative curvature in DFT, and was followed down on both sides. A lower path, or another reaction altogether, may exist. Beside those counts, a second search from 42 new starts, with another learned potential, offered DFT one further path. DFT's choice at that stage came from it. A further search with the first potential set a terrace's O down all around the group, and pulled it in from 3 places where it came to rest. That gave no path, or none that looked clearly better, for DFT to follow. The path from those searches leaves out a move of over 1 Å on the terrace. So a learned potential tried 266 hops, turns and uptakes, in search of a whole route, with any minima that the terrace's symmetry or an exchange of like atoms relates taken as one. DFT sized 3 routes, by a few steps of relaxation at new minima, and across the proposed modes of new saddles. The record gives the best that DFT then followed, with each saddle converged and followed down on both sides. Not every saddle's vibrations were calculated, and at those without, only a few directions were tested for a second negative curvature.", "zero_point_terms": "They are harmonic, from the vibrations of 8 atoms at and around the reacting bonds, with all the others held.", "warnings": "The optimiser's points go through the program's interface for dynamics, which can warn of a trajectory's energy whenever the search jumps to an unrelated structure. A real change of electronic state at a given structure shows against its single point, and is then listed as a doubt."}, "known_errors": ["This sort of step hasn't been checked against measurements. In a related check of 14 measured bonds of H, O, Cl and I atoms to metals, r²SCAN+rVV10 overbound by a mean 12% (28% in the four with a halogen), where RPBE erred by 5%.", "In 25 such steps whose site and path were searched again, from other seeds and harder, the barrier moved by a mean 0.09 eV (16%). It fell by 0.1 to 0.2 eV in four, and rose by 0.1 to 0.5 eV in six. ", "Energies are electronic ones, extrapolated to no smearing, with no zero-point, thermal or entropy terms and no spin–orbit coupling. They hold for this slab and coverage, and the slab's size wasn't varied for this case.", "The adatom stands for one that a step edge, an ion or earlier etching has supplied, and the cost of making it isn't included. Real metals often etch through a thicker reacted layer, or as dimers and trimers, which weren't calculated."], "doubts": ["The leaving molecule has an open shell, for which semilocal DFT without spin–orbit coupling is less sure. That bears only on the energies to the gas.", "Some of these results are doubtful; see the notes after them."], "reacting_bonds": {"mechanism_searched": "The adatom binds one more O, which may also stay bound to the terrace. The path ends at the adsorbed RuO₂, if that has a minimum, and the desorption is then given only as an energy.", "bonds_to_form": ["Ru65–O67"], "bonds_free_to_break_or_stay": ["Ru51–O67", "Ru52–O67", "Ru63–O67"]}, "outcome": "4 saddles were found on the path. The step's largest rise is from the surface before the step to the products apart. At the path's end the new ligand is on 2 terrace atoms.", "values": [{"quantity": "barrier", "definition": "The energy of saddle 4 less that of the surface before the step. It's the path's largest rise from a minimum to a later saddle.", "eV": {"rev-vdW-DF2": 0.75, "RPBE": 0.77}, "zero_point_term_to_add_eV": {"r²SCAN+rVV10": -0.03}}, {"quantity": "reverse barrier", "definition": "The energy of saddle 4 less that of the path's end. It's the largest such rise on the way back from the path's end, from a minimum that has the new bond, and before any clearly lower one that lacks it.", "eV": {"r²SCAN+rVV10": 0.37, "rev-vdW-DF2": 0.38, "RPBE": 0.39}, "agreement": "The slab's 2 methods with dispersion span 0.01 eV, or 3% of r²SCAN+rVV10's value.", "zero_point_term_to_add_eV": {"r²SCAN+rVV10": -0.02}}, {"quantity": "largest rise", "definition": "Each method's own largest rise from one state to a later one, between the reactants and the products, among the states that it calculated. In r²SCAN+rVV10 it's from the surface before the step to the products apart.", "eV": {"r²SCAN+rVV10": 4.95, "rev-vdW-DF2": 4.58, "RPBE": 3.39}, "agreement": "The slab's 2 methods with dispersion span 0.37 eV, or 7% of r²SCAN+rVV10's value.", "zero_point_term_to_add_eV": {"r²SCAN+rVV10": -0.05}}, {"quantity": "reaction energy", "definition": "The energy of the products apart less that of the surface before the step. It's negative where the step releases energy. The surface after is the lowest of 3 relaxed forms.", "eV": {"r²SCAN+rVV10": 4.95, "rev-vdW-DF2": 4.58, "RPBE": 3.39}, "agreement": "The slab's 2 methods with dispersion agree on the sign, and span 0.37 eV, or 7% of r²SCAN+rVV10's value. RPBE, without dispersion, has the same sign as r²SCAN+rVV10.", "zero_point_term_to_add_eV": {"r²SCAN+rVV10": -0.05}}, {"quantity": "reaction energy before anything leaves", "definition": "The energy of the path's end less that of the surface before the step. The path's end may not be the adsorbed product's lowest form.", "eV": {"r²SCAN+rVV10": 0.45, "rev-vdW-DF2": 0.37, "RPBE": 0.38}, "agreement": "The slab's 2 methods with dispersion agree on the sign, and span 0.08 eV, or 18% of r²SCAN+rVV10's value. RPBE, without dispersion, has the same sign as r²SCAN+rVV10.", "zero_point_term_to_add_eV": {"r²SCAN+rVV10": 0.0}}, {"quantity": "desorption energy of what leaves", "definition": "The energy of the products apart less that of the path's end. It includes the surface's relaxation afterwards, and no barrier to it was searched for. The path's end may not be the adsorbed product's lowest form.", "eV": {"r²SCAN+rVV10": 4.5, "rev-vdW-DF2": 4.21, "RPBE": 3.01}, "agreement": "The slab's 2 methods with dispersion agree on the sign, and span 0.29 eV, or 6% of r²SCAN+rVV10's value. RPBE, without dispersion, has the same sign as r²SCAN+rVV10.", "zero_point_term_to_add_eV": {"r²SCAN+rVV10": -0.05}}, {"quantity": "reaction energy to the lowest adsorbed product found", "definition": "The energy of the lowest adsorbed product of a separate search, to which no path is given, less that of the surface before the step. In it the adatom is on 3 terrace atoms, and has O at 2.00 Å (on 2 terrace atoms) and O at 2.00 Å (on 2 terrace atoms).", "eV": {"r²SCAN+rVV10": -0.35, "rev-vdW-DF2": -0.27, "RPBE": 0.1}, "agreement": "The slab's 2 methods with dispersion agree on the sign, and span 0.08 eV, or 23% of r²SCAN+rVV10's value. RPBE, without dispersion, has the opposite sign to r²SCAN+rVV10."}, {"quantity": "desorption energy from the lowest adsorbed product found", "definition": "The energy of the products apart less that of this adsorbed product. No barrier to it was searched for.", "eV": {"r²SCAN+rVV10": 5.3, "rev-vdW-DF2": 4.85, "RPBE": 3.29}, "agreement": "The slab's 2 methods with dispersion agree on the sign, and span 0.45 eV, or 8% of r²SCAN+rVV10's value. RPBE, without dispersion, has the same sign as r²SCAN+rVV10."}], "rate_constants": {"about": "log₁₀ of rates in s⁻¹ over one saddle at one site, by harmonic transition-state theory. Each takes its method's energies, and r²SCAN+rVV10's quantum vibrations of the atoms that the zero-point terms cover, with those under 50 cm⁻¹ raised to that. The spread is that of the methods with dispersion. It isn't the whole error, since tunnelling, other paths, anharmonic motion and the other atoms' entropy are left out. None is given where a barrier is too low for the theory, or from a molecule that the method binds by under 3kT. They haven't been checked against measurements, and aren't rates of growth or etching.", "tables": [{"of": "From the surface before the step over saddle 4. The products lie above this saddle, so the whole step can be far slower.", "rates": [{"celsius": 25, "log10_per_second": {"r²SCAN+rVV10": -0.6, "rev-vdW-DF2": 0.6, "RPBE": 0.2}, "spread_in_decades": 1.2}, {"celsius": 250, "log10_per_second": {"r²SCAN+rVV10": 5.3, "rev-vdW-DF2": 5.9, "RPBE": 5.7}, "spread_in_decades": 0.6}, {"celsius": 600, "log10_per_second": {"r²SCAN+rVV10": 8.4, "rev-vdW-DF2": 8.8, "RPBE": 8.7}, "spread_in_decades": 0.4}]}, {"of": "Backwards from the path's end over saddle 4.", "rates": [{"celsius": 25, "log10_per_second": {"r²SCAN+rVV10": 6.9, "rev-vdW-DF2": 6.7, "RPBE": 6.5}, "spread_in_decades": 0.2}, {"celsius": 250, "log10_per_second": {"r²SCAN+rVV10": 9.5, "rev-vdW-DF2": 9.4, "RPBE": 9.4}, "spread_in_decades": 0.1}, {"celsius": 600, "log10_per_second": {"r²SCAN+rVV10": 11.0, "rev-vdW-DF2": 10.9, "RPBE": 10.9}, "spread_in_decades": 0.1}]}]}, "notes": ["In the surface after the step the other adsorbed O atoms are in the lowest arrangement that was relaxed for this record, so the energies to the gas include their rearranging."], "states": {"about": "All of these are r²SCAN+rVV10's, unless a key names another method. An atom's number is its place in the cell, and a bonded neighbour is any atom within about 1.3 times the sum of the covalent radii, which at a saddle can be a mere contact. Energies count from the surface before the step, with any arriving gas far away. An imaginary wavenumber is from DFT's curvature along a direction that the optimiser's model gave, so its size is a lower limit. Where a molecule has no bound empty level, its LUMO is a state of its box. A d band's centre is taken from 10 eV below the Fermi level to 5 eV above. The dipole is the whole cell's, and is positive where its positive end is on top.", "in_order": [{"state": "the surface before the step", "is": "a minimum", "energy_eV": 0.0, "lengths_Å": {"Ru65–O67": 4.61, "Ru51–O67": 2.0, "Ru52–O67": 2.0, "Ru63–O67": 1.96}, "bonded_neighbours_Å": {"Ru51": "O67 2.00, O69 2.02, 9 Ru at 2.60 to 2.84", "Ru52": "O67 2.00, O70 2.03, 9 Ru at 2.60 to 2.84", "Ru63": "O67 1.96, 9 Ru at 2.61 to 2.80", "Ru65": "O66 1.67, Ru54 2.45, Ru58 2.45, Ru59 2.45", "O67": "Ru63 1.96, Ru52 2.00, Ru51 2.00"}, "bader_charges_e": {"Ru51": 0.48, "Ru52": 0.48, "Ru63": 0.29, "Ru65": 0.61, "O67": -0.85}, "work_function_eV": 6.01, "d_band_centres_from_the_fermi_level_eV": {"Ru51": -1.92, "Ru52": -1.92, "Ru63": -1.79, "Ru65": -1.65}, "dipole_e_Å": -0.49}, {"state": "the path's start", "is": "a minimum", "energy_eV": 0.0, "lengths_Å": {"Ru65–O67": 4.61, "Ru51–O67": 2.0, "Ru52–O67": 2.0, "Ru63–O67": 1.96}}, {"state": "saddle 1", "is": "a saddle", "energy_eV": 0.61, "lengths_Å": {"Ru65–O67": 4.71, "Ru51–O67": 2.01, "Ru52–O67": 1.96, "Ru63–O67": 1.97}, "angles_deg": {"Ru51–O67–Ru65": 119, "Ru52–O67–Ru65": 122, "Ru63–O67–Ru65": 43}, "imaginary_wavenumber_per_cm": 211, "bonded_neighbours_Å": {"Ru51": "O67 2.01, O69 2.02, 9 Ru at 2.59 to 2.83", "Ru52": "O67 1.96, 9 Ru at 2.57 to 2.86", "Ru63": "O67 1.97, 9 Ru at 2.60 to 2.83", "Ru65": "O66 1.67, Ru58 2.44, Ru54 2.44, Ru59 2.45", "O67": "Ru52 1.96, Ru63 1.97, Ru51 2.01"}, "bader_charges_e": {"Ru51": 0.49, "Ru52": 0.32, "Ru63": 0.29, "Ru65": 0.61, "O67": -0.87}, "work_function_eV": 6.06, "dipole_e_Å": -0.51, "other_bonds_since_the_reactants": "Ru52–O70 parted"}, {"state": "intermediate 1", "is": "a minimum", "energy_eV": 0.3, "lengths_Å": {"Ru65–O67": 4.73, "Ru51–O67": 2.01, "Ru52–O67": 1.96, "Ru63–O67": 1.98}, "other_bonds_since_the_reactants": "Ru61–O70 formed, and Ru52–O70 parted"}, {"state": "saddle 2", "is": "a saddle", "energy_eV": 0.67, "lengths_Å": {"Ru65–O67": 4.74, "Ru51–O67": 2.01, "Ru52–O67": 1.96, "Ru63–O67": 1.99}, "angles_deg": {"Ru51–O67–Ru65": 119, "Ru52–O67–Ru65": 121, "Ru63–O67–Ru65": 43}, "imaginary_wavenumber_per_cm": 214, "bonded_neighbours_Å": {"Ru51": "O67 2.01, O69 2.02, 9 Ru at 2.58 to 2.84", "Ru52": "O67 1.96, 9 Ru at 2.56 to 2.84", "Ru63": "O67 1.99, 9 Ru at 2.59 to 2.84", "Ru65": "O66 1.67, Ru54 2.43, Ru59 2.44, Ru58 2.46", "O67": "Ru52 1.96, Ru63 1.99, Ru51 2.01"}, "bader_charges_e": {"Ru51": 0.49, "Ru52": 0.27, "Ru63": 0.28, "Ru65": 0.61, "O67": -0.87}, "work_function_eV": 6.08, "dipole_e_Å": -0.52, "other_bonds_since_the_reactants": "Ru61–O70 formed, and Ru52–O70 and Ru64–O70 parted"}, {"state": "intermediate 2", "is": "a minimum", "energy_eV": 0.05, "lengths_Å": {"Ru65–O67": 4.7, "Ru51–O67": 2.02, "Ru52–O67": 1.96, "Ru63–O67": 1.99}, "bonded_neighbours_Å": {"Ru51": "O69 2.01, O67 2.02, 9 Ru at 2.59 to 2.83", "Ru52": "O67 1.96, 9 Ru at 2.53 to 2.84", "Ru63": "O67 1.99, 9 Ru at 2.59 to 2.84", "Ru65": "O66 1.67, Ru54 2.43, Ru59 2.44, Ru58 2.45", "O67": "Ru52 1.96, Ru63 1.99, Ru51 2.02"}, "bader_charges_e": {"Ru51": 0.48, "Ru52": 0.27, "Ru63": 0.28, "Ru65": 0.62, "O67": -0.88}, "work_function_eV": 6.03, "dipole_e_Å": -0.49, "other_bonds_since_the_reactants": "Ru50–O70 and Ru61–O70 formed, and Ru52–O70 and Ru64–O70 parted"}, {"state": "saddle 3", "is": "a saddle", "energy_eV": 0.73, "lengths_Å": {"Ru65–O67": 3.2, "Ru51–O67": 1.99, "Ru52–O67": 1.95, "Ru63–O67": 2.02}, "angles_deg": {"Ru51–O67–Ru65": 126, "Ru52–O67–Ru65": 112, "Ru63–O67–Ru65": 49}, "imaginary_wavenumber_per_cm": 58, "bonded_neighbours_Å": {"Ru51": "O67 1.99, O69 2.02, 9 Ru at 2.60 to 2.81", "Ru52": "O67 1.95, 9 Ru at 2.53 to 2.79", "Ru63": "O67 2.02, 10 Ru at 2.42 to 2.88", "Ru65": "O66 1.66, Ru59 2.33, Ru63 2.42, Ru58 2.84, Ru64 3.09", "O67": "Ru52 1.95, Ru51 1.99, Ru63 2.02"}, "bader_charges_e": {"Ru51": 0.47, "Ru52": 0.26, "Ru63": 0.18, "Ru65": 0.69, "O67": -0.86}, "work_function_eV": 5.94, "dipole_e_Å": -0.44, "other_bonds_since_the_reactants": "Ru50–O70, Ru61–O70 and Ru64–Ru65 formed, and Ru52–O70, Ru54–Ru65 and Ru64–O70 parted"}, {"state": "intermediate 3", "is": "a minimum", "energy_eV": 0.38, "lengths_Å": {"Ru65–O67": 3.17, "Ru51–O67": 2.0, "Ru52–O67": 1.96, "Ru63–O67": 2.01}, "other_bonds_since_the_reactants": "Ru50–O70, Ru60–Ru65, Ru61–O70, Ru63–Ru65 and Ru64–Ru65 formed, and Ru52–O70, Ru54–Ru65, Ru58–Ru65 and Ru64–O70 parted"}, {"state": "saddle 4", "is": "a saddle", "lengths_Å": {"Ru65–O67": 2.4, "Ru51–O67": 2.25, "Ru52–O67": 2.01, "Ru63–O67": 2.0}, "angles_deg": {"Ru51–O67–Ru65": 148, "Ru52–O67–Ru65": 107, "Ru63–O67–Ru65": 69}, "imaginary_wavenumber_per_cm": 257, "bonded_neighbours_Å": {"Ru51": "O69 1.99, O67 2.25, 9 Ru at 2.59 to 2.83", "Ru52": "O67 2.01, 9 Ru at 2.56 to 2.82", "Ru63": "O67 2.00, 10 Ru at 2.51 to 2.82", "Ru65": "O66 1.67, Ru64 2.40, Ru63 2.51, Ru59 2.53", "O67": "Ru63 2.00, Ru52 2.01, Ru51 2.25"}, "bader_charges_e": {"Ru51": 0.4, "Ru52": 0.23, "Ru63": 0.18, "O67": -0.91}, "work_function_eV": 5.86, "dipole_e_Å": -0.39, "other_bonds_since_the_reactants": "Ru50–O70, Ru61–O70 and Ru64–Ru65 formed, and Ru52–O70, Ru54–Ru65, Ru58–Ru65 and Ru64–O70 parted"}, {"state": "the path's end", "is": "a minimum", "energy_eV": 0.45, "lengths_Å": {"Ru65–O67": 1.95, "Ru51–O67": 2.95, "Ru52–O67": 2.14, "Ru63–O67": 2.01}, "bonded_neighbours_Å": {"Ru51": "O69 1.97, 9 Ru at 2.54 to 2.83", "Ru52": "O67 2.14, 9 Ru at 2.62 to 2.71", "Ru63": "O67 2.01, 10 Ru at 2.61 to 2.78", "Ru65": "O66 1.67, O67 1.95, Ru64 2.38, Ru59 2.57, Ru63 2.63", "O67": "Ru65 1.95, Ru63 2.01, Ru52 2.14"}, "bader_charges_e": {"Ru51": 0.29, "Ru52": 0.19, "Ru63": 0.18, "Ru65": 0.94, "O67": -0.91}, "work_function_eV": 5.81, "dipole_e_Å": -0.37, "other_bonds_since_the_reactants": "Ru50–O70, Ru61–O70, Ru63–Ru65 and Ru64–Ru65 formed, and Ru52–O70, Ru54–Ru65, Ru58–Ru65 and Ru64–O70 parted"}, {"state": "the surface after the step", "is": "a minimum", "bonded_neighbours_Å": {"Ru51": "O70 2.00, 9 Ru at 2.54 to 2.86", "Ru52": "O70 1.99, 9 Ru at 2.54 to 2.86", "Ru63": "O70 2.00, 9 Ru at 2.54 to 2.86"}, "bader_charges_e": {"Ru51": 0.24, "Ru52": 0.24, "Ru63": 0.24}, "work_function_eV": 5.27, "dipole_e_Å": -0.07}, {"state": "the leaving gas", "is": "a molecule of RuO₂", "lengths_Å": {"Ru65–O67": 1.67}, "bonded_neighbours_Å": {"Ru65": "O66 1.67, O67 1.67", "O67": "Ru65 1.67"}, "bader_charges_e": {"Ru65": 1.49, "O67": -0.74}, "homo_lumo_gap_eV": {"r²SCAN+rVV10": 1.72}}]}, "structures": {"about": "Positions in Å of the reacting groups and the atoms that hold them, with the vacuum along +z. The minima and saddles are r²SCAN+rVV10's. The slab is periodic in its plane, so two bonded atoms may be printed a cell apart.", "the path's start": "Ru51 9.46 5.49 12.42; Ru52 8.13 7.79 12.42; Ru54 2.62 3.07 12.34; Ru58 5.47 3.08 12.34; Ru59 4.05 5.54 12.34; Ru63 6.67 5.41 12.39; Ru64 5.30 7.78 12.36; Ru65 4.03 3.89 14.16; O66 4.01 3.88 15.83; O67 8.00 6.18 13.61", "saddle 1": "Ru51 9.48 5.47 12.41; Ru52 8.12 7.86 12.38; Ru54 2.58 3.05 12.34; Ru58 5.46 3.08 12.34; Ru59 4.04 5.55 12.35; Ru63 6.65 5.44 12.38; Ru64 5.26 7.80 12.37; Ru65 4.01 3.88 14.14; O66 3.99 3.87 15.81; O67 8.02 6.27 13.53", "saddle 2": "Ru51 9.49 5.46 12.41; Ru52 8.10 7.87 12.37; Ru54 2.60 3.06 12.33; Ru58 5.46 3.07 12.34; Ru59 4.04 5.53 12.34; Ru63 6.65 5.43 12.38; Ru64 5.33 7.79 12.29; Ru65 4.00 3.88 14.14; O66 4.05 3.83 15.81; O67 8.03 6.29 13.52", "saddle 3": "Ru51 9.49 5.46 12.41; Ru52 8.12 7.88 12.37; Ru54 2.71 3.13 12.29; Ru58 5.44 3.14 12.38; Ru59 3.89 5.42 12.31; Ru63 6.77 5.45 12.40; Ru64 5.34 7.72 12.34; Ru65 5.20 5.28 14.24; O66 5.11 5.18 15.89; O67 8.15 6.35 13.58", "saddle 4": "Ru51 9.44 5.52 12.44; Ru52 8.08 7.86 12.38; Ru54 2.73 3.16 12.30; Ru58 5.42 3.09 12.30; Ru59 4.00 5.44 12.36; Ru63 6.72 5.40 12.30; Ru64 5.37 7.83 12.31; Ru65 5.43 6.38 14.22; O66 4.94 6.37 15.81; O67 7.78 6.37 13.69", "the path's end": "Ru51 9.46 5.52 12.36; Ru52 8.06 7.75 12.39; Ru54 2.73 3.17 12.30; Ru58 5.40 3.07 12.30; Ru59 3.97 5.44 12.34; Ru63 6.73 5.45 12.35; Ru64 5.36 7.86 12.28; Ru65 5.28 6.54 14.26; O66 4.41 6.72 15.67; O67 7.21 6.56 13.95"}, "notes_on_the_results": {"doubts": ["The single point of the lowest adsorbed product has a force of 0.30 eV/Å, where the run that made its structure had 0.03. That run had no spin, and the single point has moments.", "By intermediate 2, Ru61–O70 formed too. The equation doesn't show that, and the energies include it.", "The relaxation of the leaving gas ran out of steps, with a largest force of 0.10 eV/Å.", "The single point of the leaving gas, whose energy is the one used, lies 0.11 eV below the run that made its structure, so the two are probably in different electronic states.", "The single point of the leaving gas has a largest force of 0.48 eV/Å."]}, "run_times": ["search for an adatom's site with the learned potential PET-MAD and D3(BJ), 2 runs (70 atoms): 373 to 461 s each on 16 vCPUs (AMD EPYC).", "r²SCAN+rVV10 relaxation, with the learned potential PET-MAD choosing the steps, 15 runs (67 to 70 atoms): 110 to 744 s each on 16 vCPUs (AMD EPYC, AMD EPYC 9755, Intel Xeon, Intel Xeon 6975P-C).", "r²SCAN+rVV10 single point, with a search for lower electronic states, 23 runs (67 to 70 atoms): 664 to 2,280 s each on 16 vCPUs (AMD EPYC, AMD EPYC 9755, Intel Xeon, Intel Xeon 6975P-C).", "r²SCAN+rVV10 relaxations of a molecule in the DFT code, from several shapes and spins (3 atoms): 1,107 s on 8 vCPUs (AMD EPYC).", "starts for a second search with the learned potential PET-MAD and D3(BJ), 2 runs (70 atoms): 209 to 402 s each on 8 vCPUs (AMD EPYC).", "searches for saddles and their ends with a learned potential, and not DFT, 7 runs (70 atoms): 11 to 98 s each on one shared H100.", "single points on a second search's paths with the learned potential PET-MAD and D3(BJ), 2 runs (70 atoms): 24 to 33 s each on 4 vCPUs (AMD EPYC, Intel Xeon).", "search for the step's paths with the learned potential PET-MAD and D3(BJ), 2 runs (70 atoms): 687 to 804 s each on 16 vCPUs (AMD EPYC, Intel Xeon).", "r²SCAN+rVV10 search for saddles and their ends in the DFT code, with the learned potential PET-MAD choosing the steps, 2 runs (70 atoms): 1,433 to 5,959 s each on 16 vCPUs (AMD EPYC, Intel Xeon 6975P-C).", "relaxations with the learned potential PET-MAD and D3(BJ) (67 atoms): 342 s on 8 vCPUs (AMD EPYC).", "r²SCAN+rVV10 relaxation of a molecule in the DFT code, with the learned potential PET-MAD choosing the steps, 4 runs (3 atoms): 277 to 305 s each on 8 vCPUs (AMD EPYC).", "r²SCAN+rVV10 single point of a molecule in the DFT code, with a search for lower electronic states, 2 runs (3 atoms): 251 to 373 s each on 8 vCPUs (AMD EPYC).", "rev-vdW-DF2 single point of a molecule in the DFT code, with a search for lower electronic states (3 atoms): 191 s on 8 vCPUs (AMD EPYC).", "RPBE single point of a molecule in the DFT code, with a search for lower electronic states (3 atoms): 71 s on 8 vCPUs (AMD EPYC).", "rev-vdW-DF2 single point, with a search for lower electronic states, 3 runs (70 atoms): 304 to 591 s each on 16 vCPUs (AMD EPYC, AMD EPYC 9755).", "RPBE single point, with a search for lower electronic states, 3 runs (70 atoms): 253 to 612 s each on 16 vCPUs (AMD EPYC, AMD EPYC 9755).", "rev-vdW-DF2 single points on 3 structures in the DFT code, with a search for lower electronic states (70 atoms): 1,038 s on 16 vCPUs (AMD EPYC).", "RPBE single points on 3 structures in the DFT code, with a search for lower electronic states (70 atoms): 1,219 s on 16 vCPUs (AMD EPYC).", "r²SCAN+rVV10 force constants by finite differences in the DFT code, 8 runs (67 to 70 atoms): 1,064 to 2,757 s each on 16 vCPUs (AMD EPYC, AMD EPYC 9755, Intel Xeon).", "r²SCAN+rVV10 force constants by finite differences in the DFT code (3 atoms): 83 s on 8 vCPUs (AMD EPYC).", "search for paths from an adatom's other sides with the learned potential PET-MAD and D3(BJ) (70 atoms): 356 s on 16 vCPUs (AMD EPYC).", "relaxations with a learned potential, and not DFT (70 atoms): 1 s on one shared H100.", "r²SCAN+rVV10 rough relaxation of a proposed saddle across its mode in the DFT code, with the learned potential PET-MAD choosing the steps, 12 runs (70 atoms): 179 to 379 s each on 16 vCPUs (AMD EPYC 9755, Intel Xeon 6975P-C).", "r²SCAN+rVV10 rough relaxation of a proposed minimum in the DFT code, with the learned potential PET-MAD choosing the steps, 9 runs (70 atoms): 121 to 324 s each on 16 vCPUs (AMD EPYC 9755, Intel Xeon 6975P-C).", "rev-vdW-DF2 single points on 6 structures in the DFT code, with a search for lower electronic states (70 atoms): 2,912 s on 16 vCPUs (AMD EPYC 9755).", "RPBE single points on 6 structures in the DFT code, with a search for lower electronic states (70 atoms): 2,942 s on 16 vCPUs (AMD EPYC 9755)."]}